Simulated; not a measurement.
{"formula": "Y6MgAl5", "space_group": "Cmmm", "property": "Bader charges", "method": {"name": "r²SCAN, with Bader's analysis of the density", "program": "our DFT code", "known_error": "In our tests on over 100 crystals, our DFT code's and VASP's mean charges of an element differed by 0.01 e in the median, and by about 0.3 e at most, in perchlorates, where our DFT code's match a calculation with all the electrons."}, "notes": ["Sites are numbered by element in the order of the structure's list, and are given only where an element's atoms differ by 0.05 e or more.", "A Bader charge is not an oxidation state: in a salt it's usually smaller, and in an alloy it also counts how the atoms share the space.", "Our own script averages the atoms' charges, and gives any maximum of the density on a bond between two like atoms of a non-metal or metalloid to those atoms.", "Electrons between the atoms, as in an electride, count as an atom's unless the density has a maximum there."], "values": {"mean_charges_e": {"Y": 1.31, "Mg": 0.86, "Al": -1.75}, "charges_of_unlike_sites_e": {"Al1": -1.88, "Al2": -2.01, "Al3": -1.41}, "mean_basin_volumes_Å3": {"Y": 18.3, "Mg": 12.2, "Al": 32.9}}, "structure": {"cell": {"a": 5.131, "b": 15.435, "c": 7.237}, "sites": [["Y", "4k", 0, 0, 0.2568], ["Y", "8n", 0, 0.3301, 0.2507], ["Mg", "2b", 0.5, 0, 0], ["Al", "2c", 0.5, 0, 0.5], ["Al", "4i", 0, 0.1599, 0], ["Al", "4j", 0, 0.1654, 0.5]], "relaxed_in": "r²SCAN", "starting_structure": "a calculated one from the Alexandria database"}, "ground_state": {"method": "r²SCAN", "program": "our DFT code", "energy_above_hull_meV_per_atom": 17, "magnetic_order": "none"}, "run_times": {"this_property": ["Our DFT code, r²SCAN single point with Bader charges (12 atoms, 320 k-points): 11 s on 16 vCPUs (AMD EPYC)."]}}